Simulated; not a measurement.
{"formula": "SrAlAmO4", "space_group": "I4mm", "property": "a calculation that gave no result", "of": {"calculation": "an absorption spectrum", "settings": {"gap": "HSE06", "wavelength": 589, "thickness": 500}}, "method": {"name": "an absorption spectrum, for the crystal as relaxed in r²SCAN", "program": "dft"}, "notes": ["The remaining notes are on the crystal's structure and ground state.", "Nearly all the compounds of Am from which the hull is built are copies of like elements' compounds, so a missing competing phase is likelier than usual.", "A partly filled 5f shell has several states in r²SCAN, and a calculation can end in one that is up to 0.1 eV per atom above the lowest, with another gap and another ranking of the magnetic orders. In our tests against measurement, r²SCAN bound trivalent americium too weakly, by about 0.8 eV for each Am atom, and tetravalent by 0.4. So it can make americium divalent where it really isn't.", "The ground state's moments on americium are the spins alone, without the orbital moments that spin–orbit coupling brings. In trivalent americium, the usual kind, the orbital moment cancels the spin, so americium may really have no moment.", "r²SCAN can choose the wrong magnetic order, or give one to a crystal that really has none."], "caution": "The crystal's structure or ground state is in some doubt; see the notes after the results.", "structure": {"cell": {"a": 3.73, "c": 12.337}, "sites": [["Sr", "2a", 0, 0, 0], ["Al", "2a", 0, 0, 0.3599], ["Am", "2a", 0, 0, 0.7148], ["O", "2a", 0, 0, 0.1969], ["O", "2a", 0, 0, 0.5224], ["O", "4b", 0, 0.5, 0.3511]], "relaxed_in": "r²SCAN", "starting_structure": "a guess, made by putting other elements into another crystal's structure, with its cell estimated from like compounds, by learned potentials and a fit to DFT's volumes"}, "ground_state": {"method": "r²SCAN", "program": "dft", "energy_above_hull_meV_per_atom": 18, "magnetic_order": "antiferromagnetic"}, "notes_on_the_results": {"notes": ["It stopped with an error.", "The remaining notes are on the crystal's structure and ground state.", "In its magnetic order, a distortion strains the crystal by up to 0.7%, which is averaged out in the structure that is given.", "In r²SCAN, a gap as narrow as this crystal's is often half the real one, or less."]}, "run_times": {"this_calculation": ["r²SCAN single point with independent-particle optics (14 atoms, 512 k-points, 1 k-point for the optics, 53 empty bands, spin-polarised): 4.5 min on 32 vCPUs (Intel Xeon).", "The DFT code, check of an input that wasn't run, unfinished: 1 s on 16 vCPUs (Intel Xeon).", "Together these used 2.4 vCPU-hours."]}}